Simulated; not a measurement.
{"formula": "BaFeF4", "space_group": "Cmc2_1", "property": "magnetic ordering temperature, exchange couplings and magnons", "method": {"name": "r²SCAN+U (U = 2.5 eV on Fe) fit to collinear orders' energies, with a classical Monte Carlo", "program": "The DFT code and UppASD 6.0.2", "known_error": "On oxides and fluorides with a U it was mostly too low, and came within a quarter of the measured ordering temperature for 7 of 9 in our first test but only 1 of 11 in a second, where it gave 0.1 to 2 times the measured one, and it was far too high for a ferromagnetic iodide."}, "notes": ["The couplings are from the energies of collinear orders, with the relaxed crystal held. 16 runs were made, in cells of up to 24 atoms. The k-meshes have 24 to 48 points.", "The Curie–Weiss temperature is much rougher than an ordering temperature, and can have the wrong sign where couplings compete.", "A coupling's neighbours are the number of such pairs that an atom of its first site has, on average.", "With the same couplings, quantum spins S would have mean-field and Curie–Weiss temperatures (S + 1)/S times as large as these classical ones.", "With a U the couplings and magnons may still be too strong. Classical spins order too low, which can hide that in the temperature.", "The remaining notes are on the crystal's structure and ground state.", "In our tests on five chlorides and bromides, the gap in r²SCAN with a U was up to 1.5 eV too narrow. We have tested no fluoride, whose gap may be several eV too narrow.", "r²SCAN+U can choose the wrong magnetic order, or give one to a crystal that really has none."], "caution": "Some of these results are doubtful; see the notes after them.", "values": {"neel_temperature_K": 29, "mean_field_temperature_K": 72, "curie_weiss_temperature_K": -73, "model_keeps_the_order": true, "magnon_bandwidth_meV": 9.3, "fastest_magnon_speed_km_per_s": 4.8, "mean_spins_with_what_they_induce_μB": {"Fe": 4.0}, "chief_couplings": [{"pair": "Fe–Fe", "distance_Å": 3.87, "neighbours": 2, "spins": "opposed", "J_meV": -3.42}, {"pair": "Fe–Fe", "distance_Å": 4.29, "neighbours": 2, "spins": "opposed", "J_meV": -5.97}, {"pair": "Fe–Fe", "distance_Å": 5.72, "neighbours": 2, "spins": "parallel", "J_meV": 0.01}, {"pair": "Fe–Fe", "distance_Å": 5.78, "neighbours": 4, "spins": "parallel", "J_meV": -0.05}, {"pair": "Fe–Fe", "distance_Å": 6.02, "neighbours": 4, "spins": "half opposed", "J_meV": 0.01}, {"pair": "Fe–Fe", "distance_Å": 7.15, "neighbours": 4, "spins": "opposed", "J_meV": 0.0}]}, "measured": ["The measured magnetic order is antiferromagnetic, at low temperature (quoted by Cox et al., Journal of Applied Physics, 1970).", "The measured Néel temperature is about 60 K (quoted by Zhang et al., Physical Review Materials, 2022).", "A real order can be non-collinear, or repeat over a longer distance than any of the few arrangements that are calculated.", "Measured: Néel temperature 54.2 K (single crystal)."], "structure": {"cell": {"a": 4.293, "b": 14.907, "c": 5.719}, "sites": [["Ba", "4a", 0, 0.1509, 0], ["Fe", "4a", 0, 0.4124, 0.035], ["F", "4a", 0, 0.0826, 0.5392], ["F", "4a", 0, 0.302, 0.2385], ["F", "4a", 0, 0.3248, 0.7627], ["F", "4a", 0, 0.4677, 0.3867]], "relaxed_in": "r²SCAN+U (U = 2.5 eV on Fe)", "starting_structure": "a measured one from the Crystallography Open Database"}, "ground_state": {"method": "r²SCAN+U", "program": "dft", "energy_above_hull_meV_per_atom": 0, "magnetic_order": "antiferromagnetic"}, "notes_on_the_results": {"notes": ["They are fitted to E = −Σ J e·e over pairs of unit vectors, so a positive J favours parallel spins. There are 7 couplings, out to 7.8 Å, which take in those of longer bonds. Of the couplings, 1 is too small to tell from none, and taken as none. The fit misses the energies by 0.00 meV per spin, where those energies span 19 meV per spin.", "All of one atom's couplings add up to: Fe +18.6 meV. In such a sum each counts as positive where it favours this order. In the model, parallel spins lie 19 meV per spin above this order, with the structure held.", "In the model this order is stable against every small turn, so no spiral, canting or other order lies lower.", "Its layers or chains are hardly coupled, or their couplings cancel, and a lone layer or chain of such spins never quite orders. So the Monte Carlo's figure is only an estimate: the temperature at which the order spreads across the finite sample that was simulated, or across one of its layers. Whether and where the real crystal orders would depend on its anisotropy and on quantum fluctuations, which are left out.", "The magnons are from linear spin-wave theory without anisotropy. The long waves' speed in the slowest direction couldn't be settled."]}, "run_times": {"this_property": ["r²SCAN+U single point, 14 runs (spin-polarised): from 24 s (12 atoms, 48 k-points) to 86 s (24 atoms, 24 k-points) on 4 vCPUs (AMD EPYC), summing to 12 min.", "r²SCAN+U single point, 2 runs (24 atoms, 24 k-points, spin-polarised): 46 s to 1.9 min each on 16 vCPUs (AMD EPYC).", "UppASD, classical Heisenberg Monte Carlo temperature scan with the model's ground state and spin waves (4 spins and 36 couplings per cell, supercells of some thousands of spins): 22 s on 16 vCPUs (AMD EPYC).", "Together these used 97 vCPU-minutes."]}}